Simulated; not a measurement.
{"step": "Al(CH3)F* → AlF* + CH3*", "face": "RhAl(110)", "about": "Part of a network of reactions for the thermal atomic layer deposition of RhAl on itself. The slab was cut from the crystal at rev-vdW-DF2's lattice (a = 2.990 Å), and is 6.4 Å thick, with its lowest 50% of atoms held and Al and Rh outermost. In rev-vdW-DF2 it had the lowest surface energy of 8 endings of 5 low-index faces that aren't polar, each in its smallest cell, at chemical potentials midway between those of the film's equilibria with its two neighbouring solids. In rev-vdW-DF2's tests of this slab with Cl, CO and an adatom, a finer k-mesh than the energies' moved an energy of adsorption by up to 0.04 eV (2.3%), a wider cell (where the site was the same) by 0.009 eV (0.5%), and more held layers by 0.06 eV (3.7%), where the percentages are of those energies' mean size.", "method": "Plane-wave PAW DFT in our DFT code. rev-vdW-DF2 made the structures and vibrations, from starts that learned potentials proposed, and r²SCAN+rVV10, optB88-vdW and RPBE are single points on those structures. optB88-vdW is close kin to rev-vdW-DF2, so their agreement shows little, and RPBE has no dispersion, so it binds large fragments too weakly. A star marks what is adsorbed. Each fragment is alone in its cell on a clean face, where a film that grows is crowded and rough. Energies are electronic, with no zero-point energy unless they say so. The slab is Al32Rh32, with its lowest 32 atoms held, in a cell of 1.01 nm² by 25 Å, with a dipole correction. Its k-mesh is 2×2 shifted for structures and 3×3 for energies, which are extrapolated from a Gaussian smearing of 0.2 eV. Each energy had a search for lower electronic states. rev-vdW-DF2's also tested for a magnet, and the other methods have spin only where it found one. Wavenumbers are with the slab held still, so by the reduced mass the stretch of a bond to one of its atoms is too low, by up to about half where that atom is much the lighter. Reactants and products are each at their lowest found, and apart, from runs that aren't among those timed here. Atoms count as bonded within 1.22 times the sum of their covalent radii plus 0.1 Å, and hollows of different stacking aren't told apart.", "search": "The learned potential PET-MAD began 18 scans and 40 guesses with the bonds half made, and refined the lowest, which it also tried at 24 other places. Another learned potential climbed from 32 copies of the lowest tops. DFT tried 3 of the lowest paths, and a lower one may exist. Moves between sites and conformers are taken to be faster than the step. One calculator jumped between all these structures, which is the likely cause of any warning on its trajectory's energy.", "known_errors": ["Against 15 barriers of small molecules on Ru, Rh, Ir and NiAl, derived from measurements (three are those of functionals that match molecular beams, one of them RPBE), the mean absolute error was 0.41 eV (46% of the mean size) in rev-vdW-DF2, 0.50 (55%) in r²SCAN+rVV10, 0.35 (39%) in optB88-vdW and 0.16 (18%) in RPBE. On average rev-vdW-DF2 put the 7 from the gas 0.56 eV (77%) too low, the 5 splittings on the surface 0.29 eV (31%) too low and the 3 recombinations 0.28 eV (22%) too high. In rev-vdW-DF2, 29 differences between them of over 0.2 eV (0.87 on average) were 58% off, and 86% had the right sign. So rev-vdW-DF2 missed our pass mark (0.2 eV and 25%, with differences under 50% off and 85% right in sign). RPBE met it. Trends between faces are barely tested. No measured case had a halogen, a precursor or a large ligand, or was on Mo or a silicide.", "In all 26 whole reactions that were checked against tabulated enthalpies (of metal halides, carbonyls and RuO₄), all four methods put the way from the gaseous precursor to the film too far uphill, by a mean 1.6 to 1.9 eV a molecule (47% to 57% of the mean size). Their spread doesn't show this error, and how it's shared among the steps is unknown.", "A random 162 steps were searched again on PET-MAD alone, about three times as hard and from another seed. In rev-vdW-DF2 its top was over 0.1 eV lower (about 14% of a typical barrier) in 24, and that much higher in 11. Only 10 of the lower ones were converged saddles that lead to the products, and those were at most 0.5 eV lower.", "As a test of the program alone, VASP made r²SCAN+rVV10 single points on the same structures for 1099 steps of smaller fragments without spin. Its barriers differed from our DFT code's by a mean 0.004 eV (0.6% of their mean size), and by at most 0.03."], "outcome": "The top is a saddle that was converged on DFT's forces, with a negative curvature along its mode. DFT relaxations from its two sides gave the structures before and after it. Those could stop at 0.05 eV/Å, so either may be a shelf and no true minimum.", "top_above_the_reactants_eV": {"rev-vdW-DF2": 0.72, "r²SCAN+rVV10": 0.7, "optB88-vdW": 0.77, "RPBE": 0.82, "range": "0.12 eV, 16% of their mean size (0.07 eV without RPBE)"}, "reaction_energy_eV": {"rev-vdW-DF2": 0.16, "r²SCAN+rVV10": 0.07, "optB88-vdW": 0.3, "RPBE": 0.32, "range": "0.25 eV, 118% of their mean size (0.23 eV without RPBE)", "signs": "agree"}, "rates": {"about": "By transition-state theory, at kT/h over the highest in free energy of the top and the two sides, with no tunnelling, diffusion or count of equivalent paths. Where two fragments meet, a constant is per site, and is to be multiplied by both coverages. The adsorbate's atoms vibrate harmonically on a rigid slab, with imaginary modes and those under 50 cm⁻¹ raised to that, which understates the entropy of what is loosely bound.", "°C": [200, 300, 400], "forward": {"rev-vdW-DF2_zero_point_change_to_the_top_eV": -0.03, "rev-vdW-DF2_prefactor_over_the_top_at_300_°C_per_s": "4.4e+12", "log10_rate_constant_per_s": {"rev-vdW-DF2": [5.2, 6.5, 7.4], "r²SCAN+rVV10": [5.5, 6.8, 7.7], "optB88-vdW": [4.7, 6.1, 7.1], "RPBE": [4.2, 5.7, 6.7], "range": [1.3, 1.1, 1.0], "range_without_RPBE": [0.8, 0.7, 0.6]}}, "backward": {"rev-vdW-DF2_zero_point_change_to_the_top_eV": 0.0, "rev-vdW-DF2_prefactor_over_the_top_at_300_°C_per_s": "1.3e+13", "log10_rate_constant_per_s": {"rev-vdW-DF2": [7.1, 8.2, 9.0], "r²SCAN+rVV10": [6.4, 7.6, 8.4], "optB88-vdW": [8.1, 9.0, 9.6], "RPBE": [7.8, 8.7, 9.4], "range": [1.7, 1.4, 1.2], "range_without_RPBE": [1.7, 1.4, 1.2]}}}, "in_rev-vdW-DF2": {"apart": {"Al(CH3)F*": "Al to 2 Al and 2 Rh; F to 1 Al", "AlF*": "Al to 2 Al and 2 Rh", "CH3*": "C to 1 Al and 2 Rh"}, "along_the_path": {"before": {"eV_against_the_top_on_the_structures_mesh": -0.71, "parting_Al1–C2_Å": 1.95, "bonded": "Al to 2 Al and 2 Rh; F to 1 Al"}, "top": {"eV_against_the_top_on_the_structures_mesh": 0.0, "parting_Al1–C2_Å": 2.64, "bonded": "Al to 2 Al and 2 Rh; C to 1 Al"}, "after": {"eV_against_the_top_on_the_structures_mesh": -0.44, "parting_Al1–C2_Å": 3.64, "bonded": "Al to 2 Al and 2 Rh; C to 1 Al and 2 Rh"}}, "at_the_top": {"bonds_to_the_slab_Å": {"Al1–Rh(s)": [2.46, 2.46], "Al1–Al(s)": [2.66, 2.97], "C2–Al(s)": [2.11]}, "own_bonds_Å": {"C2–H3": 1.1, "C2–H4": 1.11, "C2–H5": 1.1, "Al1–F6": 1.67}, "bader_charge_e": 0.33, "bader_charges_e": {"Al1": 1.91, "C2": -0.72, "H3": 0.01, "H4": -0.0, "H5": 0.01, "F6": -0.88}, "work_function_eV": {"clean": 5.05, "with_it": 5.31}, "d_band_centre_of_the_bonded_atoms_when_clean_eV": -1.61, "largest_move_of_a_slab_atom_Å": 0.18, "wavenumbers_cm-1": "155i 35i 83 96 130 170 199 246 376 583 594 811 1206 1357 1378 2865 2917 2954", "structure_Å": "Al1 0.00 0.00 1.82; C2 2.14 -1.50 2.19; H3 2.11 -2.58 2.38; H4 1.59 -1.05 3.05; H5 3.19 -1.16 2.34; F6 -0.31 0.22 3.45; Al(s) -1.88 1.33 -0.04; Al(s) 1.69 -1.20 0.15; Rh(s) -0.97 -1.11 -0.14; Rh(s) 0.73 1.29 -0.14"}}, "run_times": ["a search for a fragment's poses with the learned potential PET-MAD (70 atoms): 334 s on 16 vCPUs (Intel Xeon).", "a search for a step's saddles with the learned potential PET-MAD (70 atoms): 626 s on 16 vCPUs (AMD EPYC).", "rev-vdW-DF2 search for a saddle and its ends in our DFT code, with the learned potential PET-MAD choosing the steps, 2 runs (70 atoms): 298 to 659 s each on 16 vCPUs (AMD EPYC).", "rev-vdW-DF2 relaxation of a slab in our DFT code (64 atoms): 21 s on 16 vCPUs (AMD EPYC).", "rev-vdW-DF2 single point on a slab in our DFT code, with a search for lower electronic states, 3 runs (64 to 70 atoms): 12 to 214 s each on 16 vCPUs (AMD EPYC).", "r²SCAN+rVV10 single point on a slab in our DFT code, with a search for lower electronic states, 2 runs (64 to 70 atoms): 72 to 109 s each on 16 vCPUs (AMD EPYC).", "optB88-vdW single point on a slab in our DFT code, with a search for lower electronic states, 2 runs (64 to 70 atoms): 21 to 37 s each on 16 vCPUs (AMD EPYC).", "RPBE single point on a slab in our DFT code, with a search for lower electronic states, 2 runs (64 to 70 atoms): 18 to 23 s each on 16 vCPUs (AMD EPYC).", "searches for saddles and their ends with a learned potential, and not DFT (70 atoms): 8 s on one shared H100.", "rev-vdW-DF2 force constants of an adsorbate by finite differences in our DFT code (70 atoms): 364 s on 16 vCPUs (AMD EPYC)."]}